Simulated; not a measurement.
{"formula": "Ti2VAl3", "space_group": "Cmmm", "property": "magnetic ground state among collinear orders", "method": {"name": "r²SCAN", "program": "dft", "known_error": "On metals of V to Ni other than oxides and halides in our tests, it told rightly whether a magnet has a net moment or is an antiferromagnet in 82 of 96, made strong magnets' net moments 14% too large on average, and gave moments to 13 of 22 that have no magnetic order. Its competing phases and elements may have used any of our builds. Put on one zero, their energies agreed within 0.13 meV per atom in nine of ten, but about one magnetic run in fifty ended in another state."}, "notes": ["The moments are spins alone, and a site's is that within a sphere whose radius is about 0.4 of its atom's shortest bond.", "Plain r²SCAN's moments in the antiferromagnetic metals that we tested were about right where the measured ones are large, but 1 to 2 μB too high where those are about 2 μB or less. Plain r²SCAN also gives moments, small or large, to many metals that have no magnetic order."], "caution": "Some of these results are doubtful; see the notes after them.", "structure": {"cell": {"a": 3.957, "b": 11.754, "c": 4.031}, "sites": [["Ti", "4i", 0, 0.3378, 0], ["V", "2a", 0, 0, 0], ["Al", "2c", 0.5, 0, 0.5], ["Al", "4j", 0, 0.1657, 0.5]], "relaxed_in": "r²SCAN", "starting_structure": "a calculated one from the Alexandria database"}, "values": {"magnetic_order": "antiferromagnetic", "kind_of_order_is_decided_in_this_method": true, "net_moment_μB_per_formula_unit": 0.0, "site_moments_μB": {"Ti": [0.72, -0.72], "V": [1.54, -1.54]}, "list_of_orders": [{"order": "the ground state's order (spins opposed in all of the Ti–V pairs at 2.75 Å, all of the Ti–Ti pairs at 2.86 Å, none of the V–V pairs at 3.96 Å, all of the Ti–Ti pairs at 4.03 Å and all of the V–V pairs at 6.20 Å)", "energy_meV_per_magnetic_atom": -148}, {"order": "spins opposed in all of the Ti–V pairs at 2.75 Å, none of the Ti–Ti pairs at 2.86 Å, none of the V–V pairs at 3.96 Å, all of the Ti–Ti pairs at 4.03 Å and none of the V–V pairs at 6.20 Å (0.5 μB on Ti)", "energy_meV_per_magnetic_atom": -90}, {"order": "spins opposed in all of the V–V pairs at 3.96 Å and half at 6.20 Å (0.1 μB on Ti and 1.0 μB on V)", "energy_meV_per_magnetic_atom": -7.4}, {"order": "parallel spins (0.2 μB on Ti and 0.9 μB on V)", "energy_meV_per_magnetic_atom": 0}]}, "ground_state": {"method": "r²SCAN", "program": "dft", "energy_above_hull_meV_per_atom": 7}, "notes_on_the_results": {"notes": ["By their coarse meshes of k-points, the list's energies can be several meV off.", "Spins are parallel out to 3.96 Å, and opposed in all of the V–V pairs at 4.03 Å and in all at 5.65 Å.", "This is the lowest state found from 15 collinear starts. The list's distances and energies, per V, are from rougher runs with fewer k-points, on one structure close to the final one. With the two compared states relaxed and with the full k-points, this state lies 121 meV per V below parallel spins. The list leaves out further states, from +9.9 up."]}}